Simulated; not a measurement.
{"title": "Selective deposition: binding and first reactions of Si(OH)(OtBu)₃ [tris(tert-butoxy)(hydroxy)silane] on bare Cu(111)", "notation": "A star marks what is bound to the surface. OH is hydroxo and OtBu is tert-butoxo.", "series": [{"series": "Selective deposition: Si(OH)(OtBu)₃ [tris(tert-butoxy)(hydroxy)silane] on each surface", "what_changes": "the surface"}, {"series": "Selective deposition: each precursor on bare Cu(111)", "what_changes": "the precursor"}], "method": {"slab": "The slab was cut from the bulk crystal, with 4 atomic layers. The lowest 2 are held at the bulk's places. Its pattern was then repeated in a wider cell. For this record DFT relaxed all but the 54 held atoms of the slab's 108 (Cu₁₀₈), in a periodic cell of 13.08 by 13.08 Å at 120° (1.48 nm²) that is 30 Å high.", "dft": "Plane-wave PAW DFT, with a cutoff of 540 eV (around which the plane waves fade out), a 3×3 mesh of k-points shifted from Γ by 0.5 and 0.5 of a step, Gaussian smearing of 0.2 eV and a dipole correction. Each gas is one molecule in a box, at the same cutoff. Structures were converged on r²SCAN+rVV10's own forces, to 0.03 eV/Å unless a doubt says otherwise, by our optimiser, in which a learned potential only chooses the next point. Each energy is then a single point with a search for lower electronic states, magnetic ones included. The values in optB88-vdW, rev-vdW-DF2 and RPBE are such single points on r²SCAN+rVV10's structures, and not those methods' own minima or saddles. RPBE has no dispersion term, so can put a state that dispersion binds, as it does a large adsorbed molecule, far too high.", "search_for_poses": "Poses of the whole molecule were proposed by the learned potential PET-MAD-S 1.6.0 and another learned potential, from 240 starts and by brief heating. DFT relaxed 6 of the lowest. The bound state is the lowest that stayed whole, of those and of the reactions' own starts, and a lower one may exist.", "search_for_reactions": "The sorts of reaction were chosen by rule, from the molecule's groups and the face's sites. Each was searched with the potential PET-MAD (PET-MAD-S 1.6, learned from r²SCAN without spin), with D3(BJ) added, from many docked starts at a few sites of each kind and from the lowest poses, by climbing from half-made bonds and by driving them. DFT followed the likeliest paths of the likeliest sorts, going by their tops and by how firmly their products are held. A product is its own path's, and a lower one may lie at another site. A saddle has a negative curvature in DFT, and was followed down on both sides. No barrier was searched for between the gas, the bound state and a path's own start. A lower path, or another reaction altogether, may exist.", "warnings": "The optimiser's points go through the program's interface for dynamics, which can warn of a trajectory's energy whenever the search jumps to an unrelated structure. A real change of electronic state at a given structure shows against its single point, and is then listed as a doubt.", "states": "All of these are r²SCAN+rVV10's, unless a key names another method. An atom's number is its place in the cell, and a bonded neighbour is any atom within about 1.3 times the sum of the covalent radii, which at a saddle can be a mere contact. Energies count from the surface before the step, with any arriving gas far away. An imaginary wavenumber is from DFT's curvature along a direction that the optimiser's model gave, so its size is a lower limit. Where a molecule has no bound empty level, its LUMO is a state of its box. A d band's centre is taken from 10 eV below the Fermi level to 5 eV above. The dipole is the whole cell's, and is positive where its positive end is on top. Lists of vibrations hold the other atoms still, and so can give a smaller imaginary one. Positions are those of the molecule and the atoms that hold it, with the vacuum along +z."}, "known_errors": ["This method's transition states missed our check against measurements: r²SCAN+rVV10 put 18 of 19, mostly of small molecules on silicon and metals, lower against the gas than experiments do, and was off by 0.38 eV on average (76% of their mean size, or 3.7 decades in a rate at 250 °C), and rev-vdW-DF2 by 0.30 eV (59%). A second check judged r²SCAN+rVV10's mean errors by pass marks that we fixed beforehand. Its measurements are mostly of small molecules, and its desorptions mostly of weakly bound ones, near 200 K. The 55 free-energy barriers to desorption from metals were 22% off, mostly too high, which passes, but is no better than guessing one value for all (rev-vdW-DF2 was 30% off, mostly too low, and misses). Without Au and Ag r²SCAN+rVV10's error is 32%, which would miss. The 31 on bare oxides and graphite were 18% off, which passes (rev-vdW-DF2 was 29% off, and misses). The 20 prefactors of desorption were 1.5 decades off, mostly too high, which only just passes, but is no better than guessing one value for all. The 16 free-energy barriers to a first reaction on metals were 26% off, mostly too low, which misses (rev-vdW-DF2 was 26% off, mostly too low, and misses). The 14 free-energy barriers to a layer's decomposition on metals were 51% off, mostly too high, which misses, and is no better than guessing one value for all (rev-vdW-DF2 was 50% off, and misses). The worst was four times too high, in a perfect layer that left its fragments no free site, and 3 more layers gave no value. The 10 chances that a precursor reacts at a collision were 4.2 decades off, too high in 8, which misses, and is no better than guessing one value for all (rev-vdW-DF2 was 4.0 decades off, too high in 8, and misses). About half of those references are our estimates from the dose that saturates a face, whereas the calculation is for its best site. The 12 chances that H₂ or CH₄ reacts at a collision with a metal were 1.6 decades off, too high in 12, which passes (rev-vdW-DF2 was 1.0 decades off, too high in 10, and passes). The 43 full layers' densities were 27% off, which misses. On metals the outcome was right for 42 of 43 molecules that react on heating, and 18 of 27 that leave whole, which misses. Another 5 of its slowest cases hadn't ended. No rate was checked for a precursor of Mo, Ru or Hf, on a native oxide, or for any precursor on a layer.", "In r²SCAN+rVV10, 39 bound states moved by 0.02 eV on average (1% of the binding), and by 0.2 eV at most. The tops of 34 fastest reactions moved by 0.11 eV (11% of the barrier): four were lower by 0.1 to 0.5 eV, and three were higher, the worst by 0.8 and 1.2 eV. Once a slower reaction's top fell by 0.5 eV, which made it the fastest. Both searches share their potentials and their rules for sites, so they can miss the same path.", "Outside the rates, energies are electronic ones, extrapolated to no smearing, with no zero-point, thermal or entropy terms and no spin–orbit coupling. They hold for this slab and coverage, and the slab's size wasn't varied for this case.", "The face is one ideal slab, without steps, defects or impurities other than any that its description names, and it carries one such molecule in each cell.", "These are calculated steps on ideal slabs, and no forecast of whether or where a film grows, even where the methods agree. A rule that we built on such steps called 22 of 50 published cases of selective deposition rightly (44%), where always saying “no selectivity” gets 25."], "binding": {"value": {"quantity": "adsorption energy, which is negative where it binds. With its sign turned it's the barrier to desorption, if none lies in the way of adsorption", "eV": {"r²SCAN+rVV10": -1.31, "optB88-vdW": -1.22, "rev-vdW-DF2": -0.94, "RPBE": 0.79}, "agreement": "The slab's 3 methods with dispersion agree on the sign, and span 0.37 eV, or 28% of r²SCAN+rVV10's value. RPBE, without dispersion, has the opposite sign to r²SCAN+rVV10."}, "relaxed_poses_above_the_lowest_in_r²SCAN+rVV10_eV": "0.00, 0.00, 0.00, 0.01, 0.01, 0.34. These are the relaxations' own energies, before any search for a lower magnetic state.", "held_by": "1 bond between its O and the face's Cu", "shortest_distances_Å": {"its O to the face's Cu": 2.11}, "states": {"the surface alone": {"bonded_neighbours_Å": {"Cu82": "9 Cu at 2.50 to 2.52", "Cu86": "9 Cu at 2.50 to 2.52"}, "bader_charges_e": {"Cu82": -0.03, "Cu86": -0.03}, "work_function_eV": 4.94, "d_band_centres_from_the_fermi_level_eV": {"Cu82": -2.64, "Cu86": -2.65}, "dipole_e_Å": 0.01}, "the free molecule": {"bonded_neighbours_Å": {"Si109": "O130 1.62, O116 1.62, O144 1.62, O110 1.64", "O110": "H111 0.96, Si109 1.64", "H145": "C140 1.09"}, "bader_charges_e": {"Si109": 3.33, "O110": -1.43, "H145": -0.01}, "homo_lumo_gap_eV": {"r²SCAN+rVV10": 6.26}}, "the bound molecule": {"bonded_neighbours_Å": {"Cu82": "O110 2.11, 9 Cu at 2.52 to 2.56", "Cu86": "9 Cu at 2.49 to 2.53", "Si109": "O116 1.61, O144 1.62, O130 1.62, O110 1.66", "O110": "H111 0.97, Si109 1.66, Cu82 2.11", "H145": "C140 1.10"}, "bader_charges_e": {"Cu82": 0.17, "Cu86": -0.01, "Si109": 3.32, "O110": -1.43, "H145": -0.01, "sum over the atoms from the gas": -0.05}, "work_function_eV": 3.89, "dipole_e_Å": 0.87}}, "vibrations": {"method": "r²SCAN+rVV10, harmonic, with imaginary wavenumbers written as negative", "moving_atoms": "C12H28O4Si", "zero_point_energy_less_the_reactants_eV": -0.04, "wavenumbers_per_cm": [3726, 3113, 3112, 3109, 3107, 3107, 3106, 3104, 3104, 3101, 3100, 3099, 3092, 3082, 3079, 3077, 3064, 3064, 3060, 3026, 3022, 3021, 3008, 3004, 3002, 2987, 2962, 2956, 1507, 1503, 1496, 1492, 1490, 1489, 1486, 1484, 1475, 1473, 1471, 1468, 1463, 1459, 1457, 1454, 1451, 1442, 1410, 1406, 1402, 1384, 1380, 1379, 1375, 1374, 1370, 1263, 1261, 1260, 1255, 1252, 1249, 1203, 1190, 1186, 1071, 1061, 1051, 1045, 1041, 1039, 1039, 1032, 1018, 956, 952, 949, 945, 919, 918, 916, 913, 912, 909, 842, 833, 831, 794, 711, 701, 625, 512, 507, 482, 474, 465, 456, 426, 419, 405, 378, 368, 359, 355, 345, 327, 321, 313, 297, 294, 290, 281, 275, 263, 248, 246, 230, 219, 215, 205, 201, 157, 140, 127, 84, 66, 63, 61, 59, 48, 46, 37, 31, 18, 14, 10]}, "positions_Å": "Cu82 -1.45 5.03 12.19; Cu86 0.73 1.25 12.13; Si109 -1.16 4.41 15.67; O110 -1.63 5.20 14.28; H111 -1.92 6.11 14.41; C112 2.46 5.83 16.03; C113 1.02 5.94 16.51; C114 0.95 5.97 18.03; C115 0.35 7.17 15.91; O116 0.36 4.73 16.06; H117 3.04 6.70 16.34; H118 2.48 5.78 14.93; H119 2.92 4.93 16.42; H120 1.46 6.85 18.42; H121 -0.10 5.99 18.36; H122 1.42 5.07 18.44; H123 -0.69 7.26 16.25; H124 0.88 8.07 16.21; H125 0.37 7.13 14.82; C126 -3.99 4.92 18.34; C127 -3.60 5.01 16.87; C128 -4.24 3.88 16.07; C129 -4.01 6.36 16.29; O130 -2.15 4.91 16.85; H131 -3.65 3.97 18.76; H132 -3.52 5.72 18.90; H133 -5.07 4.99 18.46; H134 -3.95 2.90 16.47; H135 -3.95 3.91 15.02; H136 -5.33 3.96 16.11; H137 -5.08 6.53 16.45; H138 -3.84 6.41 15.21; H139 -3.46 7.17 16.78; C140 0.65 1.45 15.59; C141 -0.79 1.70 15.98; C142 -1.68 0.54 15.56; C143 -0.91 1.94 17.48; O144 -1.28 2.86 15.24; H145 0.72 1.29 14.51; H146 1.28 2.31 15.84; H147 1.05 0.56 16.09; H148 -1.61 0.39 14.48; H149 -1.37 -0.39 16.05; H150 -2.73 0.74 15.80; H151 -1.95 2.15 17.76; H152 -0.29 2.78 17.80; H153 -0.58 1.05 18.03"}, "reactions": [{"sort": "scission of its O–H bond", "equation": "Si(OH)(OtBu)₃ → C₁₂H₂₇O₄Si* + H*, by O–H scission", "reacting_bonds": {"where_the_path's_search_began": "over one Cu atom", "bonds_to_break": ["O110–H111"], "pairs_that_the_search_drew_together": ["H111–Cu82", "O110–Cu82"]}, "outcome": "One saddle was found on the path. The product has a lower form, which a learned potential found and DFT relaxed, and the way to it wasn't calculated. The reaction energy is that form's.", "values": [{"quantity": "barrier, from the bound molecule to the highest saddle", "eV": {"r²SCAN+rVV10": 0.89, "optB88-vdW": 1.01, "rev-vdW-DF2": 0.97, "RPBE": 1.41}, "agreement": "The slab's 3 methods with dispersion span 0.12 eV, or 13% of r²SCAN+rVV10's value."}, {"quantity": "energy of the highest saddle, from the reactants apart", "eV": {"r²SCAN+rVV10": -0.41, "optB88-vdW": -0.22, "rev-vdW-DF2": 0.03, "RPBE": 2.2}, "agreement": "The slab's 3 methods with dispersion lie on both sides of zero, and span 0.44 eV, or 107% of r²SCAN+rVV10's value. RPBE, without dispersion, has the opposite sign to r²SCAN+rVV10."}, {"quantity": "reaction energy with all the products on the surface, from the reactants apart", "eV": {"r²SCAN+rVV10": -1.91, "optB88-vdW": -1.46, "rev-vdW-DF2": -1.18, "RPBE": 1.29}, "agreement": "The slab's 3 methods with dispersion agree on the sign, and span 0.73 eV, or 38% of r²SCAN+rVV10's value. RPBE, without dispersion, has the opposite sign to r²SCAN+rVV10."}], "states": [{"state": "the path's start", "is": "a minimum", "energy_eV": -1.3, "lengths_Å": {"O110–H111": 0.97, "H111–Cu82": 3.73, "O110–Cu82": 3.36}, "bonded_neighbours_Å": {"Cu82": "9 Cu at 2.48 to 2.55", "O110": "H111 0.97, Si109 1.66, Cu99 2.11", "H111": "O110 0.97"}, "bader_charges_e": {"Cu82": -0.02, "O110": -1.43, "H111": 0.6, "sum over the atoms from the gas": -0.05}, "work_function_eV": 3.93, "dipole_e_Å": 0.84, "other_bonds_since_the_reactants": "Cu99–O110 formed"}, {"state": "the saddle", "is": "a saddle", "energy_eV": -0.41, "lengths_Å": {"O110–H111": 1.36, "H111–Cu82": 1.82, "O110–Cu82": 2.2}, "imaginary_wavenumber_per_cm": 1426, "bonded_neighbours_Å": {"Cu82": "H111 1.82, O110 2.20, 9 Cu at 2.44 to 2.69", "O110": "Si109 1.64, Cu99 2.12, Cu82 2.20", "H111": "Cu100 1.81, Cu82 1.82"}, "bader_charges_e": {"Cu82": 0.13, "O110": -1.39, "H111": 0.14, "sum over the atoms from the gas": -0.49}, "work_function_eV": 4.04, "dipole_e_Å": 0.74, "other_bonds_since_the_reactants": "Cu99–O110 and Cu100–H111 formed"}, {"state": "the path's end", "is": "a minimum", "energy_eV": -1.74, "lengths_Å": {"O110–H111": 2.83, "H111–Cu82": 1.78, "O110–Cu82": 2.09}, "bonded_neighbours_Å": {"Cu82": "H111 1.78, O110 2.09, 9 Cu at 2.49 to 2.65", "O110": "Si109 1.63, Cu94 2.02, Cu99 2.03, Cu82 2.09", "H111": "Cu104 1.67, Cu100 1.71, Cu82 1.78"}, "bader_charges_e": {"Cu82": 0.29, "O110": -1.46, "H111": -0.3, "sum over the atoms from the gas": -1.0}, "work_function_eV": 4.1, "dipole_e_Å": 0.69, "other_bonds_since_the_reactants": "Cu94–O110, Cu99–O110, Cu100–H111 and Cu104–H111 formed"}, {"state": "the settled product", "bonded_neighbours_Å": {"Cu82": "H111 1.74, O110 2.15, 9 Cu at 2.48 to 2.63", "O110": "Si109 1.63, Cu99 2.01, Cu94 2.03, Cu82 2.15", "H111": "Cu104 1.72, Cu84 1.72, Cu82 1.74"}, "bader_charges_e": {"Cu82": 0.28, "O110": -1.47, "H111": -0.3}, "work_function_eV": 3.97, "dipole_e_Å": 0.8}], "vibrations_at_its_top": {"method": "r²SCAN+rVV10, harmonic, with imaginary wavenumbers written as negative", "moving_atoms": "C12H28O4Si", "zero_point_energy_less_the_reactants_eV": -0.25, "wavenumbers_per_cm": [3119, 3112, 3109, 3109, 3107, 3105, 3104, 3103, 3099, 3098, 3096, 3096, 3080, 3073, 3069, 3067, 3061, 3056, 3030, 3023, 3019, 3006, 2993, 2988, 2987, 2949, 2934, 1504, 1500, 1495, 1489, 1487, 1484, 1483, 1480, 1473, 1469, 1467, 1462, 1458, 1455, 1453, 1453, 1446, 1439, 1406, 1404, 1401, 1379, 1377, 1375, 1374, 1373, 1367, 1262, 1258, 1256, 1252, 1250, 1247, 1202, 1190, 1181, 1063, 1053, 1047, 1045, 1044, 1041, 1037, 1033, 1027, 991, 950, 948, 944, 917, 917, 915, 912, 911, 908, 856, 834, 826, 799, 709, 703, 693, 625, 516, 509, 484, 472, 464, 457, 425, 420, 413, 381, 364, 359, 353, 342, 337, 305, 295, 288, 285, 284, 274, 270, 267, 250, 225, 219, 215, 211, 204, 164, 138, 133, 105, 76, 73, 65, 61, 61, 55, 51, 44, 23, 23, 14, -1427]}, "positions_Å": {"the saddle": "Cu82 -1.42 4.96 12.10; Cu99 -3.64 6.31 12.20; Cu100 -1.40 7.65 12.08; Si109 -2.43 5.18 15.23; O110 -2.29 6.01 13.82; H111 -1.09 6.32 13.26; C112 -0.12 4.73 17.80; C113 0.14 4.81 16.30; C114 0.53 6.22 15.88; C115 1.20 3.80 15.88; O116 -1.08 4.40 15.62; H117 0.78 5.00 18.35; H118 -0.41 3.72 18.08; H119 -0.92 5.42 18.08; H120 1.45 6.52 16.39; H121 0.72 6.26 14.80; H122 -0.25 6.94 16.13; H123 1.35 3.85 14.79; H124 2.15 4.02 16.37; H125 0.89 2.79 16.13; C126 -4.00 7.58 17.94; C127 -3.75 7.31 16.46; C128 -5.05 6.94 15.75; C129 -3.10 8.52 15.80; O130 -2.83 6.20 16.43; H131 -4.45 6.71 18.41; H132 -3.06 7.82 18.44; H133 -4.68 8.43 18.06; H134 -5.52 6.07 16.22; H135 -4.88 6.72 14.70; H136 -5.75 7.78 15.80; H137 -3.75 9.39 15.86; H138 -2.89 8.32 14.74; H139 -2.15 8.76 16.29; C140 -3.92 3.38 17.24; C141 -4.02 2.97 15.78; C142 -3.15 1.75 15.51; C143 -5.47 2.71 15.42; O144 -3.57 4.05 14.90; H145 -2.88 3.60 17.52; H146 -4.52 4.26 17.45; H147 -4.27 2.56 17.87; H148 -2.10 1.97 15.71; H149 -3.47 0.91 16.12; H150 -3.24 1.46 14.45; H151 -5.55 2.38 14.37; H152 -6.07 3.61 15.53; H153 -5.89 1.91 16.04", "the settled product": "Cu82 -1.40 5.03 12.23; Cu84 0.74 3.77 12.17; Cu94 -3.66 3.70 12.14; Cu99 -3.66 6.38 12.14; Cu104 0.74 6.29 12.17; Si109 -3.81 4.83 14.99; O110 -3.09 5.05 13.54; H111 0.08 5.03 13.14; C112 -2.75 2.78 17.62; C113 -2.70 2.52 16.11; C114 -1.35 2.92 15.54; C115 -3.00 1.07 15.80; O116 -3.75 3.29 15.49; H117 -2.58 3.84 17.82; H118 -1.97 2.20 18.12; H119 -3.72 2.49 18.01; H120 -0.55 2.32 15.98; H121 -1.33 2.75 14.45; H122 -1.13 3.98 15.72; H123 -2.97 0.90 14.72; H124 -2.27 0.41 16.27; H125 -4.00 0.80 16.16; C126 -2.54 7.45 17.67; C127 -2.72 7.13 16.19; C128 -3.79 8.03 15.58; C129 -1.40 7.28 15.45; O130 -3.13 5.75 16.15; H131 -3.48 7.31 18.21; H132 -1.79 6.79 18.11; H133 -2.22 8.49 17.80; H134 -4.74 7.93 16.11; H135 -3.96 7.77 14.53; H136 -3.48 9.07 15.61; H137 -1.53 7.02 14.40; H138 -0.64 6.62 15.87; H139 -1.04 8.31 15.50; C140 -6.02 5.15 17.11; C141 -6.50 5.00 15.67; C142 -7.09 3.61 15.46; C143 -7.51 6.08 15.34; O144 -5.40 5.17 14.72; H145 -5.27 4.40 17.36; H146 -5.59 6.14 17.27; H147 -6.87 5.03 17.78; H148 -7.91 3.43 16.15; H149 -7.48 3.51 14.44; H150 -6.32 2.84 15.60; H151 -7.90 5.94 14.32; H152 -7.06 7.07 15.40; H153 -8.37 6.03 16.03"}}, {"sort": "scission of one of its C–H bonds", "equation": "Si(OH)(OtBu)₃ → C₁₂H₂₇O₄Si* + H*, by C–H scission", "reacting_bonds": {"where_the_path's_search_began": "at a C bonded to one C and three H, over one Cu atom", "bonds_to_break": ["C142–H148"], "pairs_that_the_search_drew_together": ["H148–Cu95", "C142–Cu95"]}, "outcome": "One saddle was found on the path. The product has a lower form, which a learned potential found and DFT relaxed, and the way to it wasn't calculated. The reaction energy is that form's.", "values": [{"quantity": "barrier, from the bound molecule to the highest saddle", "eV": {"r²SCAN+rVV10": 1.44, "optB88-vdW": 1.65, "rev-vdW-DF2": 1.55, "RPBE": 1.96}, "agreement": "The slab's 3 methods with dispersion span 0.21 eV, or 15% of r²SCAN+rVV10's value."}, {"quantity": "energy of the highest saddle, from the reactants apart", "eV": {"r²SCAN+rVV10": 0.14, "optB88-vdW": 0.43, "rev-vdW-DF2": 0.61, "RPBE": 2.75}, "agreement": "The slab's 3 methods with dispersion agree on the sign, and span 0.47 eV, or 336% of r²SCAN+rVV10's value. RPBE, without dispersion, has the same sign as r²SCAN+rVV10."}, {"quantity": "reaction energy with all the products on the surface, from the reactants apart", "eV": {"r²SCAN+rVV10": -0.69, "optB88-vdW": -0.21, "rev-vdW-DF2": -0.04, "RPBE": 2.25}, "agreement": "The slab's 3 methods with dispersion agree on the sign, and span 0.65 eV, or 94% of r²SCAN+rVV10's value. RPBE, without dispersion, has the opposite sign to r²SCAN+rVV10."}], "states": [{"state": "the saddle", "is": "a saddle", "energy_eV": 0.14, "lengths_Å": {"C142–H148": 1.75, "H148–Cu95": 1.61, "C142–Cu95": 2.15}, "imaginary_wavenumber_per_cm": 906, "bonded_neighbours_Å": {"Cu95": "H148 1.61, C142 2.15, 9 Cu at 2.53 to 2.63", "C142": "H149 1.09, H150 1.09, C141 1.52, Cu95 2.15", "H148": "Cu95 1.61, Cu108 1.84"}, "bader_charges_e": {"Cu95": 0.18, "C142": -0.17, "H148": -0.12, "sum over the atoms from the gas": -0.29}, "work_function_eV": 3.71, "dipole_e_Å": 1.02, "other_bonds_since_the_reactants": "Cu82–O110 and Cu108–H148 formed"}, {"state": "the settled product", "bonded_neighbours_Å": {"Cu95": "9 Cu at 2.47 to 2.57", "C142": "H149 1.10, H150 1.11, C141 1.53, Cu96 2.07, Cu101 2.35", "H148": "Cu107 1.72, Cu106 1.73, Cu108 1.73"}, "bader_charges_e": {"Cu95": -0.02, "C142": -0.28, "H148": -0.31}, "work_function_eV": 3.68, "dipole_e_Å": 1.04}]}, {"sort": "scission of its Si–OH bond", "equation": "Si(OH)(OtBu)₃ → Si(OtBu)₃* + OH*", "reacting_bonds": {"where_the_path's_search_began": "over one Cu atom", "bonds_to_break": ["Si109–O110"], "pairs_that_the_search_drew_together": ["Si109–Cu82", "O110–Cu82"]}, "outcome": "One saddle was found on the path. The product has a lower form, which a learned potential found and DFT relaxed, and the way to it wasn't calculated. The reaction energy is that form's.", "values": [{"quantity": "barrier, from the bound molecule to the highest saddle", "eV": {"r²SCAN+rVV10": 1.51, "optB88-vdW": 1.68, "rev-vdW-DF2": 1.62, "RPBE": 2.53}, "agreement": "The slab's 3 methods with dispersion span 0.17 eV, or 11% of r²SCAN+rVV10's value."}, {"quantity": "energy of the highest saddle, from the reactants apart", "eV": {"r²SCAN+rVV10": 0.21, "optB88-vdW": 0.46, "rev-vdW-DF2": 0.68, "RPBE": 3.32}, "agreement": "The slab's 3 methods with dispersion agree on the sign, and span 0.47 eV, or 224% of r²SCAN+rVV10's value. RPBE, without dispersion, has the same sign as r²SCAN+rVV10."}, {"quantity": "reaction energy with all the products on the surface, from the reactants apart", "eV": {"r²SCAN+rVV10": -0.45, "optB88-vdW": -0.04, "rev-vdW-DF2": 0.18, "RPBE": 2.87}, "agreement": "The slab's 3 methods with dispersion disagree on the sign, and span 0.63 eV, or 140% of r²SCAN+rVV10's value. RPBE, without dispersion, has the opposite sign to r²SCAN+rVV10."}], "states": [{"state": "the saddle", "is": "a saddle", "energy_eV": 0.21, "lengths_Å": {"Si109–O110": 1.89, "Si109–Cu82": 2.48, "O110–Cu82": 2.45}, "imaginary_wavenumber_per_cm": 43, "bonded_neighbours_Å": {"Cu82": "9 Cu at 2.44 to 2.67, Si109 2.48", "Si109": "O130 1.65, O116 1.65, O144 1.75, O110 1.89, Cu82 2.48", "O110": "H111 0.97, Si109 1.89, Cu83 2.07"}, "bader_charges_e": {"Cu82": -0.11, "Si109": 2.82, "O110": -1.33, "sum over the atoms from the gas": -0.44}, "work_function_eV": 3.89, "dipole_e_Å": 0.87, "other_bonds_since_the_reactants": "Cu83–O110 and Cu99–O144 formed"}, {"state": "the settled product", "bonded_neighbours_Å": {"Cu82": "Si109 2.32, 9 Cu at 2.49 to 2.57", "Si109": "O116 1.64, O144 1.67, O130 1.68, Cu82 2.32, Cu100 2.78, Cu104 2.85", "O110": "H111 0.96, Cu86 1.99, Cu87 2.00, Cu84 2.00"}, "bader_charges_e": {"Cu82": -0.17, "Si109": 2.45, "O110": -1.21}, "work_function_eV": 3.64, "dipole_e_Å": 1.07}]}], "other_sorts_that_were_searched": [{"sort": "scission of its Si–OtBu bond", "equation": "Si(OH)(OtBu)₃ → Si(OH)(OtBu)₂* + OtBu*", "outcome": "The potential ranked it behind those above, so DFT didn't follow it."}], "rates": {"about": "Rates are by transition-state theory, from each named method's energies on r²SCAN+rVV10's structures, with a value for each temperature. The spread is the range of the methods' logarithms. rev-vdW-DF2 and optB88-vdW are close kin, so their agreement shows little. Gases are ideal, with their translation, rigid rotation, symmetry number and spin. Calculated vibrations are r²SCAN+rVV10's harmonic ones, of the whole molecule and of the surface's light atoms that it engages. A small imaginary one counts as real, and any under 50 cm⁻¹ is raised to that. Estimated vibrations come from a rule of ours, which turns a gas's rigid motions into soft vibrations and is fitted to calculated ones, so their prefactors are only typical ones. On 919 calculated states, most of them outside that fit, it misses the free energy's thermal part by 12% on average (about 13-fold in a rate at 280 °C), and by far more with bulky ligands, so it's shifted to match a like calculated state where there is one. Every site is taken to cover 0.2 nm², to match the calculated one, to ignore its neighbours and to trap each molecule that strikes it while it's empty. Desorption follows from that by detailed balance. “At once” marks a constant over kT/h, about 10¹³ s⁻¹, where this theory fails and no spread is given. A reaction's rate is how fast an unreacted site is converted for good, if that were its only reaction. A product can fall back until its by-product leaves, or until a further step uses it up, which is assumed to take a second. Only the time that a site spends unreacted is counted, so a rate can exceed that step's. An H atom that splits off an arriving molecule on a metal is assumed not to return. The rate includes the wait for a molecule, so it can't exceed the collisions, and methods that all reach that limit may still differ on the barrier. Tunnelling, other conformers and a weakly bound molecule's free gliding are left out, so the spread isn't the whole error. These are single steps on an ideal face, and not rates of growth.", "celsius": [150, 250, 350, 450], "gas_pressure_Pa": 10, "log10_collisions_with_a_site_per_second": [4.2, 4.2, 4.1, 4.1], "the_whole_molecule": {"vibrations": "calculated", "entropy_of_adsorption_J_per_mol_K_at_250_C_and_1_bar": -199, "desorption": {"log10_prefactor_per_second_at_250_C": 18.3, "arrhenius_activation_energy_eV_at_250_C": {"r²SCAN+rVV10": 1.25, "rev-vdW-DF2": 0.88, "optB88-vdW": 1.17}, "log10_rate_constant_per_second": {"r²SCAN+rVV10": [3.4, 6.3, 8.2, 9.6], "rev-vdW-DF2": [7.8, 9.9, 11.2, 12.1], "optB88-vdW": [4.4, 7.1, 8.9, 10.1], "spread": [4.4, 3.6, 3.0, 2.5]}}, "log10_share_of_sites_taken_if_it_did_not_react": {"r²SCAN+rVV10": [-0.1, -2.1, -4.1, -5.5], "rev-vdW-DF2": [-3.6, -5.7, -7.1, -8.1], "optB88-vdW": [-0.4, -2.9, -4.8, -6.0], "spread": [3.5, 3.6, 3.0, 2.6]}}, "reactions": [{"equation": "Si(OH)(OtBu)₃ → C₁₂H₂₇O₄Si* + H*, by O–H scission", "note": "By r²SCAN+rVV10 at 350 °C its H could return within a second, so its rate holds only if that H is carried off.", "vibrations": "calculated", "over_its_transition_state_from_the_bound_molecule": {"log10_prefactor_per_second_at_250_C": 12.7, "arrhenius_activation_energy_eV_at_250_C": {"r²SCAN+rVV10": 0.71, "rev-vdW-DF2": 0.79, "optB88-vdW": 0.82}, "log10_rate_constant_per_second": {"r²SCAN+rVV10": [4.3, 5.9, 7.0, 7.8], "rev-vdW-DF2": [3.4, 5.1, 6.4, 7.3], "optB88-vdW": [2.9, 4.8, 6.1, 7.0], "spread": [1.4, 1.1, 0.9, 0.8]}}, "log10_reverse_rate_constant_per_second": {"r²SCAN+rVV10": [-3.5, -0.1, 2.2, 3.8], "rev-vdW-DF2": [-0.1, 2.6, 4.4, 5.8], "optB88-vdW": [-0.5, 2.3, 4.2, 5.6], "spread": [3.4, 2.7, 2.2, 2.0]}, "log10_chance_that_a_colliding_molecule_reacts_before_it_leaves": {"r²SCAN+rVV10": [-0.1, -0.5, -1.2, -1.8], "rev-vdW-DF2": [-4.5, -4.7, -4.8, -4.9], "optB88-vdW": [-1.5, -2.3, -2.8, -3.1], "spread": [4.4, 4.2, 3.6, 3.1]}, "log10_rate_per_site_per_second_if_it_were_the_only_reaction": {"r²SCAN+rVV10": [3.9, 3.6, 2.9, 2.3], "rev-vdW-DF2": [-0.3, -0.6, -0.7, -0.8], "optB88-vdW": [2.5, 1.8, 1.3, 0.9], "spread": [4.2, 4.2, 3.6, 3.1]}}, {"equation": "Si(OH)(OtBu)₃ → C₁₂H₂₇O₄Si* + H*, by C–H scission", "note": "By r²SCAN+rVV10 at 150 °C its H could return within a second, so its rate holds only if that H is carried off.", "vibrations": "calculated and estimated", "over_its_transition_state_from_the_bound_molecule": {"log10_prefactor_per_second_at_250_C": 12.7, "log10_rate_constant_per_second": {"r²SCAN+rVV10": [-2.3, 0.6, 2.5, 4.0], "rev-vdW-DF2": [-3.5, -0.4, 1.7, 3.2], "optB88-vdW": [-4.8, -1.5, 0.8, 2.5], "spread": [2.5, 2.1, 1.7, 1.5]}}, "log10_rate_per_site_per_second_if_it_were_the_only_reaction": {"r²SCAN+rVV10": [-2.3, -1.6, -1.5, -1.5], "rev-vdW-DF2": [-7.2, -6.1, -5.4, -4.8], "optB88-vdW": [-5.2, -4.4, -3.9, -3.6], "spread": [4.9, 4.5, 3.9, 3.3]}}, {"equation": "Si(OH)(OtBu)₃ → Si(OtBu)₃* + OH*", "note": "By r²SCAN+rVV10 at 150 °C its product mostly falls back, so its rate rests on the assumed further step, and would be higher if that is quicker, as when its parts move apart on the metal or one of them desorbs.", "vibrations": "calculated and estimated", "over_its_transition_state_from_the_bound_molecule": {"log10_prefactor_per_second_at_250_C": 12.7, "log10_rate_constant_per_second": {"r²SCAN+rVV10": [-3.7, -0.6, 1.5, 3.1], "rev-vdW-DF2": [-5.0, -1.6, 0.7, 2.4], "optB88-vdW": [-5.8, -2.2, 0.2, 1.9], "spread": [2.1, 1.6, 1.3, 1.2]}}, "log10_rate_per_site_per_second_if_it_were_the_only_reaction": {"r²SCAN+rVV10": [-10.1, -10.5, -11.4, -11.9], "rev-vdW-DF2": [-16.9, -16.7, -16.5, -16.4], "optB88-vdW": [-14.5, -14.6, -14.8, -14.9], "spread": [6.8, 6.2, 5.1, 4.5]}}]}, "run_times": ["placing of the adsorbate's starts, by geometry alone: 12 s on 4 vCPUs (AMD EPYC).", "relaxations with a learned potential, and not DFT, 2 runs (153 atoms): 1 to 62 s each on one shared H100.", "anneals by molecular dynamics, and relaxations with a learned potential, and not DFT, 4 runs (153 atoms): 29 to 77 s each on one shared H100.", "search for poses with the learned potential PET-MAD-S 1.6.0 and D3 (153 atoms): 2,773 s on 16 vCPUs (AMD EPYC).", "r²SCAN+rVV10 relaxation, with the learned potential PET-MAD choosing the steps, 10 runs (108 to 153 atoms): 88 to 1,277 s each on 32 vCPUs (AMD EPYC, Intel Xeon).", "r²SCAN+rVV10 single point, with a search for lower electronic states, 14 runs (108 to 153 atoms): 611 to 2,566 s each on 32 vCPUs (AMD EPYC, Intel Xeon).", "r²SCAN+rVV10 relaxation of a molecule in the DFT code, with the learned potential PET-MAD choosing the steps (45 atoms): 44 s on 16 vCPUs (AMD EPYC).", "r²SCAN+rVV10 single point of a molecule in the DFT code, with a search for lower electronic states (45 atoms): 35 s on 16 vCPUs (AMD EPYC).", "search for the step's paths with the learned potential PET-MAD and D3(BJ), 4 runs (153 atoms): 3,177 to 7,590 s each on 16 vCPUs (AMD EPYC, Intel Xeon).", "r²SCAN+rVV10 search for saddles and their ends in the DFT code, with the learned potential PET-MAD choosing the steps, 3 runs (153 atoms): 3,347 to 25,061 s each on 32 vCPUs (AMD EPYC, Intel Xeon).", "rev-vdW-DF2 single point, with a search for lower electronic states, 5 runs (108 to 153 atoms): 302 to 1,603 s each on 32 vCPUs (AMD EPYC, Intel Xeon).", "optB88-vdW single point, with a search for lower electronic states, 5 runs (108 to 153 atoms): 565 to 1,374 s each on 32 vCPUs (AMD EPYC, Intel Xeon).", "RPBE single point, with a search for lower electronic states, 5 runs (108 to 153 atoms): 303 to 579 s each on 32 vCPUs (AMD EPYC).", "rev-vdW-DF2 single point of a molecule in the DFT code, with a search for lower electronic states (45 atoms): 49 s on 16 vCPUs (Intel Xeon).", "optB88-vdW single point of a molecule in the DFT code, with a search for lower electronic states (45 atoms): 41 s on 16 vCPUs (Intel Xeon).", "RPBE single point of a molecule in the DFT code, with a search for lower electronic states (45 atoms): 22 s on 16 vCPUs (AMD EPYC).", "rev-vdW-DF2 single points on 3 structures in the DFT code, with a search for lower electronic states, 3 runs (153 atoms): 1,569 to 1,919 s each on 32 vCPUs (AMD EPYC).", "optB88-vdW single points on 3 structures in the DFT code, with a search for lower electronic states, 3 runs (153 atoms): 1,437 to 1,576 s each on 32 vCPUs (AMD EPYC, Intel Xeon).", "RPBE single points on 3 structures in the DFT code, with a search for lower electronic states, 3 runs (153 atoms): 1,369 to 2,704 s each on 32 vCPUs (AMD EPYC, Intel Xeon).", "r²SCAN+rVV10 force constants by finite differences in the DFT code, 12 runs (153 atoms): 3,813 to 11,134 s each on 32 vCPUs (AMD EPYC, Intel Xeon).", "r²SCAN+rVV10 force constants by finite differences in the DFT code, 2 runs (45 atoms): 1,158 to 1,242 s each on 16 vCPUs (AMD EPYC)."]}